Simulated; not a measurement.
{"formula": "Ca2Cu4Si3P", "space_group": "P4mm", "property": "optical response and colour of a metal", "method": {"name": "r²SCAN", "program": "dft", "known_error": "In our tests on 21 metals, its reflectance near 633 nm missed the measured one by 4 percentage points in the median, but by 19 to 28 in copper, TiN and AuAl₂, and in an earlier test by 38 in VN."}, "notes": ["The spectrum is that of independent particles, without local fields or spin–orbit coupling. The free electrons' damping isn't calculated, but taken as 0.1 eV. The transitions between bands are smeared by 0.1 eV, and their lifetimes, which would smooth peaks and dips, are left out.", "A reflectance is a flat surface's at normal incidence, and the colour is that of its mirror reflection in daylight. They and ε are means over polarisations. The film is free-standing and has that mean ε, and the sunlight is AM1.5G. The sphere is far smaller than the wavelength, and a value for a range is a mean over photon energy. The dip is the lowest clear local minimum from 390 to 750 nm, and its place is only rough.", "r²SCAN puts the filled d bands of Cu too high, so any transitions from them begin too low, in a true metal by some tenths of an eV.", "The lowest plasmon is taken as the first energy at which ε₁ rises through zero with an ε₂ under 2, or under 5 if that zero is sharp. The strongest peak of energy loss can lie far higher. Over 8 eV ε₁ often grazes zero, so the plasmon can be many eV wide, and another zero could have counted. Its energy hasn't been tested against measurement."], "values": {"unscreened_plasma_energy_of_free_electrons_eV": 4.83, "least_unscreened_plasma_energy_over_polarisations_eV": 4.09, "polarisation_of_plasmon_and_onset": "across c", "lowest_plasmon_eV": 16.17, "interband_onset_eV": null, "reflectance_percent": {"450 nm": 40, "550 nm": 38, "633 nm": 40, "650 nm": 39}, "permittivity_at_633_nm": {"ε1": 3.5, "ε2": 13}, "dip_in_reflectance": {"wavelength_nm": 520, "reflectance_percent": 38}, "interband_ε2": {"0.5 eV": 38, "0.75 eV": 18, "1 eV": 15, "1.25 eV": 9.8, "1.5 eV": 9.3, "2 eV": 13, "3 eV": 11, "5 eV": 7.4}, "colour_CIELAB": {"L*": 69, "a*": 2, "b*": -1, "C*": 2}, "sunlight_absorbed_by_an_opaque_piece_percent": 49, "daylight_through_a_10_nm_film_percent": 37, "width_of_hyperbolic_range_eV": 0.0, "absorption_of_a_small_sphere_in_water_um2_per_um3": {"400 to 700 nm": 15, "700 to 1350 nm": 11}, "mean_interband_ε2_from_800_to_2500_nm": 16}, "structure": {"cell": {"a": 3.997, "c": 9.91}, "sites": [["Ca", "1a", 0, 0, 0], ["Ca", "1b", 0.5, 0.5, 0.4972], ["Cu", "2c", 0.5, 0, 0.2457], ["Cu", "2c", 0.5, 0, 0.7492], ["Si", "1a", 0, 0, 0.3782], ["Si", "1a", 0, 0, 0.6166], ["Si", "1b", 0.5, 0.5, 0.8776], ["P", "1b", 0.5, 0.5, 0.1102]], "relaxed_in": "r²SCAN", "starting_structure": "a calculated one, made by putting other elements into a structure from the Materials Project or the Crystallography Open Database and relaxing it with the learned potential PET-OMat"}, "ground_state": {"method": "r²SCAN", "program": "dft", "energy_above_hull_meV_per_atom": 15, "magnetic_order": "none"}, "notes_on_the_results": {"notes": ["The free electrons' plasma energy is 4.83 eV (5.2 across c and 4.1 along c). The plasmon is given for light polarised across c, where the crystal conducts best. That polarisation's ε₁ first rises through zero at 1.70 eV, but with an ε₂ of 6.7 that is too damped to count as a plasmon. The lowest zero that is sharp, or has little loss, is the plasmon at 16.17 eV.", "Up to 8 eV, the mean ε₂ of the transitions between bands has local peaks of 13 at 2.0 eV and 13 at 3.9 eV. For light polarised across c, the ε₂ of the transitions between bands is already over 1 at 0.3 eV, the lowest energy that is looked at, so no onset is given. A clear window, in which it stays under 1 just above the plasmon, is looked for only where the plasmon lies under 5 eV.", "At 633 nm, by axis, ε is 3.4 + 8.1i across c and 3.8 + 24i along c. Depending on the polarisation, it reflects 33% across c and 54% along c, a contrast of 21 points.", "Between 0.5 and 5 eV, a small sphere of it in water absorbs with its most prominent peak at 1.62 eV, where its cross-section for each volume is 17 μm² per μm³ and ε is −1.3 + 7.1i for the polarisation that absorbs most. By 5 eV that cross-section has risen further, to 73. The sphere's plasmon needs ε₁ near −3.5 and a small ε₂.", "From 2.17 eV to 3.13 eV, ε₁ is negative for one polarisation and positive for another, and that is the widest of several such stretches. But to count as hyperbolic it has to be larger in size than ε₂ in both, and no such range is 0.05 eV wide. Within that stretch it comes nearest at 2.64 eV, where ε is 7.0 + 9.0i across c and −2.0 + 14i along c."]}, "run_times": {"this_property": ["r²SCAN single point with independent-particle optics (10 atoms, 384 k-points, 192-point k-mesh for the optics, 116 bands, k·p interpolation between the k-points): 43 s on 4 vCPUs (AMD EPYC)."]}}